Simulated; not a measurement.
{"material": "amorphous Al₄₃Si₂₁Hf₁₈Ta₁₈ oxide", "nominal_atomic_percent": {"Al": 14.96, "Hf": 6.26, "O": 65.22, "Si": 7.3, "Ta": 6.26}, "how_its_cells_were_made": "The learned potential PET-MAD-S 1.6 cooled 6 melts of about 101 atoms (starting temperature 3000 to 3400 K) at 66 to 75 K/ps, with its pressure corrected to DFT's, to 45% of their starting temperature, and then to 300 K in a few ps. VASP, in r²SCAN+rVV10 without spin, then relaxed each glass's atoms and volume at 0 K. Springs kept the hot anions from pairing. So fast a quench leaves more disorder than a real glass has, and the composition may really crystallise or unmix.", "cell": "Number 5 of 6. One cell's values scatter about the glass's.", "atoms_in_the_cell": {"Al": 16, "Hf": 6, "O": 67, "Si": 8, "Ta": 6}, "structure": {"method": "A learned potential's quench, last relaxed in r²SCAN+rVV10 by our DFT code.", "cubic_cell_side_angstrom": 11.129, "positions_angstrom": {"Al": [[3.33, 0.5, 5.24], [6.73, 1.02, 8.0], [4.08, 1.0, 8.4], [7.99, 9.1, 10.47], [8.02, 3.7, 2.05], [1.03, 6.76, 10.9], [5.37, 8.64, 1.31], [9.17, 5.74, 10.88], [5.62, 9.45, 4.27], [2.42, 8.92, 1.56], [2.13, 10.23, 7.72], [5.5, 0.43, 2.82], [0.87, 1.71, 9.03], [0.52, 9.3, 10.1], [4.47, 2.39, 0.31], [7.37, 9.38, 7.02]], "Hf": [[5.22, 8.88, 8.96], [5.03, 3.22, 6.49], [1.3, 8.89, 4.79], [9.85, 10.65, 8.24], [9.36, 0.93, 0.26], [1.56, 4.05, 0.54]], "O": [[2.29, 0.98, 1.42], [3.16, 3.59, 7.15], [3.57, 9.94, 0.65], [10.88, 5.54, 11.06], [4.5, 10.85, 4.18], [0.69, 3.28, 2.21], [7.76, 1.99, 9.13], [3.81, 7.89, 2.0], [5.93, 9.85, 2.5], [10.97, 1.96, 4.34], [9.85, 9.46, 9.98], [8.32, 5.32, 1.3], [2.41, 10.27, 5.96], [8.0, 11.0, 7.53], [2.35, 5.77, 0.14], [10.93, 8.22, 3.74], [1.84, 9.93, 2.88], [6.82, 10.22, 5.37], [7.71, 6.44, 6.87], [0.75, 4.37, 5.22], [8.49, 2.57, 0.84], [0.15, 10.7, 4.44], [2.31, 1.38, 4.12], [2.27, 0.82, 8.3], [5.06, 6.79, 8.76], [0.85, 7.62, 9.37], [4.59, 2.97, 4.5], [3.34, 9.37, 8.62], [10.16, 6.68, 7.79], [9.02, 3.65, 3.49], [6.0, 8.91, 10.84], [5.14, 7.8, 4.28], [3.81, 1.1, 10.4], [5.69, 3.46, 10.82], [7.4, 8.9, 8.8], [5.34, 2.31, 8.42], [6.29, 7.18, 1.71], [1.47, 5.74, 7.86], [3.43, 3.54, 1.23], [9.64, 6.49, 5.21], [6.74, 1.73, 6.27], [10.77, 5.68, 3.03], [9.01, 8.75, 6.61], [1.09, 8.35, 0.55], [4.04, 5.5, 3.2], [2.53, 7.48, 4.17], [0.4, 2.95, 7.83], [1.45, 2.77, 10.27], [4.86, 5.33, 5.97], [5.84, 8.38, 6.9], [10.76, 0.61, 6.8], [8.63, 7.34, 2.92], [6.39, 4.05, 2.56], [8.22, 4.84, 9.76], [0.55, 9.83, 8.32], [8.04, 10.68, 0.18], [0.98, 7.97, 6.56], [4.99, 1.76, 1.86], [1.42, 10.77, 10.55], [8.89, 0.62, 5.02], [10.67, 0.64, 1.73], [6.81, 1.15, 3.67], [8.48, 7.44, 0.16], [5.48, 10.94, 8.44], [6.3, 4.45, 7.78], [10.4, 1.01, 9.54], [4.11, 1.29, 6.56]], "Si": [[7.82, 6.87, 1.61], [9.13, 7.13, 6.61], [2.76, 0.12, 0.12], [0.6, 7.11, 7.84], [3.93, 7.09, 3.48], [7.3, 0.7, 5.1], [10.0, 6.95, 3.7], [10.45, 0.71, 5.24]], "Ta": [[1.09, 0.63, 2.9], [4.64, 3.74, 2.84], [1.45, 4.12, 6.94], [5.83, 6.39, 7.13], [6.87, 3.59, 9.4], [10.84, 3.86, 3.67]]}}, "density": {"method": "The volume that VASP's r²SCAN+rVV10 gave after the learned potential's quench.", "known_error": "It was 4% from the measured density (root mean square) in 45 oxide glasses and dense films.", "g_per_cm3": 4.68}, "thermal_conductivity": {"method": "Calculated by the harmonic theory of Allen and Feldman, in r²SCAN+rVV10 without spin, by our plane-wave PAW DFT code. That relaxed the cell's atoms again at its volume, to 0.003 eV/Å, and found its force constants by perturbation theory, at 500 eV and Γ. They were interpolated to 4×4×4 wavevectors, with the long-ranged forces of the Born charges. A mode's diffusivity sums its couplings to the others by the heat flux, and we gave that sum's delta function a Gaussian's standard deviation of 1.3 meV, which is four spacings of the lower half of the modes. The modes have Bose–Einstein statistics, and the structure is frozen at every temperature. Anharmonicity, the long free paths of sound waves, any electrons' heat and a film's interfaces are left out.", "known_error": "It usually reads low, and it failed its check on films. For about 55 bulk oxide glasses at room temperature, it gave a median 0.8 of the measured value, and 0.65 to 1.1 for eight in ten. About a quarter of those were measured as diffusivities, which we multiplied by our own heat capacities. For 19 oxide and nitride films the median was 0.8 too, but that range was 0.5 to 1.6, and it predicted the changes between one laboratory's films no better than assuming none. In–Zn and In–Ga–Zn oxides read 0.45 to 0.75, and no oxide of Hf or Zr could be checked. Other temperatures are nearly unchecked, and the cold values can be much lower still, as Si₃N₄'s was at 100 K.", "cautions": ["Some of these results are doubtful; see the notes after them."], "at_300_k_w_per_m_k": 0.738, "along_x_y_and_z_at_300_k_w_per_m_k": [0.725, 0.745, 0.742], "by_temperature_w_per_m_k": {"100 K": 0.372, "150 K": 0.511, "200 K": 0.611, "250 K": 0.683, "300 K": 0.738, "400 K": 0.81, "500 K": 0.854, "600 K": 0.882}, "notes_on_the_results": {"cautions": ["In this cell, some interpolated modes away from Γ are imaginary, and are left out."]}}, "dielectric_response": {"method": "Perturbation theory in r²SCAN+rVV10 by our DFT code, on a shifted 2×2×2 mesh, with the ions' part from the harmonic modes at Γ. One soft mode can dominate that part in a cell.", "known_error": "These weren't themselves checked against measurements. In 356 oxide cells both constants were a median 2% above those of a method in VASP, whose static constant erred by about 25% against measured oxides. That one was 1.6 to 1.8 times too high for five of nine films with much La or Zr, and only 0.4 to 0.6 of the four highest measured constants, those of Nb₂O₅, SrTa₂O₆, LaLuO₃ and a bismuth borate.", "electronic_dielectric_constant": 2.97, "static_dielectric_constant": 9.61, "mean_born_charges_e": {"Al": 2.89, "Hf": 4.56, "O": -1.95, "Si": 3.48, "Ta": 4.9}}, "run_times": ["r²SCAN+rVV10 relaxation, perturbation theory with a field and Allen–Feldman sums in our DFT code (103 atoms): 429 s on 16 vCPUs (AMD EPYC)."]}